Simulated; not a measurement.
{"formula": "MgIrAl", "space_group": "P-62m", "property": "relaxed structure and formation energy", "method": {"name": "r²SCAN", "program": "our DFT code", "known_error": "On alloys and other crystals with few anions or none in our tests, it missed measured formation enthalpies by 0.05 eV per atom and volumes by 1.5% on average. Its competing phases and elements may have used any of our builds. Put on one zero, their energies agreed within 0.13 meV per atom in nine of ten, but about one magnetic run in fifty ended in another state."}, "notes": ["A learned potential took the relaxation's first steps, and DFT finished it. No distortion of lower symmetry was looked for, except any that an order of spins or orbitals brings, so the crystal may be unstable against one.", "The values with spin–orbit coupling rest on a further run, with no atom moved. All the others leave it out. In our tests on six compounds, our DFT code and VASP differed by 0.01 eV per atom on average in the coupling's effect on the formation energy.", "The hull is built from a list of measured and predicted phases of these elements, in the same method. Most of those were relaxed by a learned potential and then loosely by DFT, which in a few left the potential's cell as it was.", "In our tests the cohesive energies of 22 transition metals missed by 0.4 eV per atom on average, and a compound carries its elements' errors in proportion.", "The states at the Fermi level are averaged over about 0.1 eV.", "A label such as Ir1 counts that element's sites, in the structure's order.", "The formation energy is relative to hcp Mg, fcc Ir and fcc Al.", "Our list of phases has no other structure of this formula, so none was compared."], "structure": {"cell": {"a": 6.452, "c": 4.054}, "sites": [["Mg", "3f", 0.4224, 0, 0], ["Ir", "1a", 0, 0, 0], ["Ir", "2d", "1/3", "2/3", 0.5], ["Al", "3g", 0.7517, 0, 0.5]], "relaxed_in": "r²SCAN", "before_relaxation": {"source": "a calculated one from the Alexandria database", "space_group": "P-62m", "cell": {"a": 6.497, "c": 4.091}, "sites": [["Mg", "3f", 0.4237, 0, 0], ["Ir", "1a", 0, 0, 0], ["Ir", "2d", "1/3", "2/3", 0.5], ["Al", "3g", 0.7523, 0, 0.5]]}}, "values": {"formation_energy_eV_per_atom": -0.611, "energy_above_hull_meV_per_atom": 110, "cohesive_energy_eV_per_atom": 4.75, "band_gap_eV": 0.0, "states_at_fermi_level_per_eV_per_atom": 0.31, "unenhanced_sommerfeld_coefficient_mJ_per_K2_per_mol_of_atoms": 0.73, "density_g_per_cm3": 8.3, "volume_Å3_per_atom": 16.24, "magnetic_order": "none", "formation_energy_with_spin_orbit_eV_per_atom": -0.586, "band_gap_with_spin_orbit_eV": 0.0, "states_at_fermi_level_with_spin_orbit_per_eV_per_atom": 0.29, "dimensions_of_bonding": 3, "is_polar": false, "nearest_neighbours_Å": {"Ir–Al": 2.47, "Mg–Ir": 2.73}, "neighbours": {"Mg": "5 Ir (1 at 2.73 and 4 at 2.80 Å), 6 Al (2 at 2.94 and 4 at 3.12 Å) and 4 Mg at 3.34 Å", "Ir1": "6 Al at 2.58 Å and 3 Mg at 2.73 Å", "Ir2": "3 Al at 2.47 Å and 6 Mg at 2.80 Å", "Al": "4 Ir (2 at 2.47 and 2 at 2.58 Å), 2 Al at 2.78 Å and 6 Mg (2 at 2.94 and 4 at 3.12 Å)"}, "shortest_distances_of_other_pairs_Å": {"Ir–Ir": 3.72}, "lowest_mixture_of_other_formulas": [{"formula": "Mg2IrAl", "space_group": "P6_3/mmc", "share_of_atoms": 0.667, "formation_energy_eV_per_atom": -0.562, "structure_is_from": "Alexandria"}, {"formula": "IrAl", "space_group": "Pm-3m", "share_of_atoms": 0.333, "formation_energy_eV_per_atom": -1.037, "structure_is_from": "the Materials Project"}], "energy_above_that_mixture_meV_per_atom": 110}, "notes_on_the_results": {"notes": ["No lower state came from starting with parallel spins."]}, "run_times": {"relaxation_and_ground_state": ["The learned potential PET-MAD, first guess at the structure, which DFT may not use (9 atoms): 9 s on 4 vCPUs (Intel Xeon).", "Our DFT code, r²SCAN single point, 5 runs (9 atoms): from 9 s (324 k-points, light settings) to 18 s (768 k-points) on 4 vCPUs (Intel Xeon), summing to 72 s.", "Our DFT code, r²SCAN relaxation (9 atoms, 360 k-points, 6 steps): 22 s on 4 vCPUs (Intel Xeon).", "Our DFT code, r²SCAN single point with band energies (9 atoms, 360 k-points, bands at 134 k-points): 20 s on 4 vCPUs (Intel Xeon).", "Our DFT code, r²SCAN single point with density of states (9 atoms, 175 k-points, 1,400-point k-mesh for the density of states): 12 s on 4 vCPUs (Intel Xeon).", "Our DFT code, r²SCAN+SOC single point with density of states (9 atoms, 175 k-points, 1,400-point k-mesh for the density of states): 21 s on 16 vCPUs (Intel Xeon).", "Together these used 15 vCPU-minutes."]}}